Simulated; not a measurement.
{"formula": "Ca2Ru3O8", "space_group": "C2/m", "property": "refractive index and optical absorption", "method": {"name": "r²SCAN by independent particles, moved to HSE06's gap, without excitons, local fields, phonons or spin–orbit coupling", "program": "dft", "known_error": "We have no test on magnets, and in our tests on 54 other crystals with direct gaps over 1.2 eV, it missed the refractive index measured below the gap by 3% on average."}, "notes": ["The onsets share the error of HSE06's gap. In our one test on a magnet of a 4d or 5d metal HSE06's gap was about 2 eV wider than the measured one, and in 44 magnetic insulators of 3d metals it missed by 0.7 eV on average.", "The remaining notes are on the crystal's structure and ground state.", "r²SCAN can choose the wrong magnetic order, or give one to a crystal that really has none."], "caution": "Some of these results are doubtful; see the notes after them.", "values": {"refractive_index_at_long_wavelengths": 2.53, "electronic_permittivity": 6.46, "refractive_index_at_589_nm": 3.9, "refractive_index_at_589_nm_by_polarisation": {"perpendicular to the bc plane": 2.25, "along b": 3.5, "along c": 5.95}, "birefringence_at_long_wavelengths": 0.607, "birefringence_at_589_nm": 3.697, "abbe_number": null, "onset_of_direct_absorption_at_1_per_μm_eV": 1.86, "onset_above_band_gap_eV": 0.09, "onset_of_direct_absorption_at_10_per_μm_eV": 2.06, "direct_absorption_at_589_nm_per_μm": 18, "efficiency_of_an_ideal_solar_cell_0.5_μm_thick_by_direct_absorption_percent": 24.3}, "structure": {"cell": {"a": 11.111, "b": 6.291, "c": 5.067, "beta": 110.21}, "sites": [["Ca", "4i", 0.2776, 0, 0.8402], ["Ru", "2a", 0, 0, 0], ["Ru", "4h", 0, 0.258, 0.5], ["O", "4i", 0.0982, 0, 0.4168], ["O", "4i", 0.4013, 0, 0.5588], ["O", "8j", 0.1086, 0.2183, 0.9]], "relaxed_in": "r²SCAN", "starting_structure": "a calculated one from the Alexandria database"}, "ground_state": {"method": "r²SCAN", "program": "dft", "energy_above_hull_meV_per_atom": 35, "magnetic_order": "antiferromagnetic"}, "notes_on_the_results": {"notes": ["Every transition is moved up by 1.44 eV, which makes the least direct gap 1.84 eV, as in HSE06. The band gap in HSE06 is 1.77 eV, and without phonons nothing is absorbed between the two.", "The transition across r²SCAN's least direct gap is forbidden or nearly so: its Kane energy 2|p|²/m is under 0.01 eV. No transition at that point up to 3.0 eV higher has a mean Kane energy of 1 eV.", "The polarisations' onsets lie close together: their spread, from where one reaches 1 per μm to where all do, is 0.08 eV.", "Up to 9 eV, the mean ε₂, smoothed, has 5 peaks, of which the lowest in energy and the most prominent are 9.5 at 2.2 eV, 2.7 at 3.5 eV, 5.3 at 5.1 eV and 7.7 at 8.0 eV.", "Light of 589 nm lies above the direct gap, so the index there is the real part of a complex one, which we haven't tested and which can change fast with the wavelength. The mean index doesn't rise from 656 nm to 486, where it is 3.28 and 2.07, so it has no Abbe number.", "The mean indices, the absorption, its onsets and the efficiency are from n and k averaged over the three principal polarisations, whose permittivities are the eigenvalues of the complex tensor. The electronic permittivity is the mean of those eigenvalues in the static limit, and so needn't be the mean index squared. At 589 nm the three polarisations have indices of 2.25, 3.50 and 5.95, and coefficients 4πk/λ of 1.5, 14 and 37 per μm. Where the polarisations differ much, a real film or powder can be far from their mean, depending on its grains' size and orientation.", "Sunlight (AM1.5G) offers 20.6 mA/cm² above the band gap of 1.77 eV, of which a film 500 nm thick on a mirror, with no reflection at its front, absorbs 18.1 by direct transitions. With only the radiative loss of a perfect absorber with that gap, a film's efficiency would be 24.3%. That is as uncertain as the absorption near the edge.", "The shift exceeds the gap that it corrects, so the strength of the absorption near the edge is uncertain. Where that absorption is strong, the index is uncertain too, even at long wavelengths. In a magnet one shift for all transitions is crude, and those within an ion's own shell, which colour many such crystals, are missing.", "HSE06 can hold up moments and open a false gap in a compound of a 4d or 5d metal that is really a metal, as many ruthenates and molybdates are.", "The remaining notes are on the crystal's structure and ground state.", "Without a U, the gap in r²SCAN of a compound with moments on an open d shell can be several times too narrow.", "The ground state leaves out spin–orbit coupling, which is strong on Ru, and can change or remove the moments, and with them the order and any gap."]}, "run_times": {"this_property": ["HSE06 single point with band energies (26 atoms, 24 k-points, bands at 6 k-points, spin-polarised): 1.7 min on 16 vCPUs (AMD EPYC).", "r²SCAN single point with independent-particle optics, 2 runs (26 atoms, 126 k-points, spin-polarised): 75 s (1 k-point for the optics, 80 empty bands) and 32 min (124 empty bands) on 16 vCPUs (AMD EPYC).", "Together these used 9.3 vCPU-hours."]}}